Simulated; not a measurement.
{"formula": "HfZr3Ir2", "space_group": "Pmc2_1", "property": "relaxed structure and formation energy", "method": {"name": "r²SCAN", "program": "dft", "known_error": "On alloys and other crystals with few anions or none in our tests, it missed measured formation enthalpies by 0.05 eV per atom and volumes by 1.5% on average. Its competing phases and elements may have used any of our builds. Put on one zero, their energies agreed within 0.13 meV per atom in nine of ten, but about one magnetic run in fifty ended in another state."}, "notes": ["A learned potential took the relaxation's first steps, and DFT finished it. No distortion of lower symmetry was looked for, except any that an order of spins or orbitals brings, so the crystal may be unstable against one.", "The values with spin–orbit coupling rest on a further run, with no atom moved. All the others leave it out.", "The hull is built from a list of measured and predicted phases of these elements, in the same method. Most of those were relaxed by a learned potential and then loosely by DFT, which in a few left the potential's cell as it was.", "In our tests the cohesive energies of 22 transition metals missed by 0.4 eV per atom on average, and a compound carries its elements' errors in proportion.", "The states at the Fermi level are averaged over about 0.1 eV.", "A label such as Zr1 counts that element's sites, in the structure's order.", "The formation energy is relative to hcp Hf, ω-Zr (lower in r²SCAN than its usual form) and fcc Ir.", "Our list of phases has no other structure of this formula, so none was compared."], "structure": {"cell": {"a": 4.503, "b": 8.203, "c": 6.622}, "sites": [["Hf", "2a", 0, 0.0762, 0], ["Zr", "2a", 0, 0.3347, 0.3562], ["Zr", "2b", 0.5, 0.164, 0.6575], ["Zr", "2b", 0.5, 0.4218, 0.0141], ["Ir", "2a", 0, 0.3347, 0.7632], ["Ir", "2b", 0.5, 0.1614, 0.2503]], "relaxed_in": "r²SCAN", "before_relaxation": {"source": "a calculated one from the Alexandria database", "space_group": "Pmc2_1", "cell": {"a": 4.526, "b": 8.238, "c": 6.618}, "sites": [["Hf", "2a", 0, 0.0755, 0], ["Zr", "2a", 0, 0.334, 0.3549], ["Zr", "2b", 0.5, 0.165, 0.6596], ["Zr", "2b", 0.5, 0.4238, 0.0154], ["Ir", "2a", 0, 0.3355, 0.7646], ["Ir", "2b", 0.5, 0.1598, 0.2502]]}}, "values": {"formation_energy_eV_per_atom": -0.764, "energy_above_hull_meV_per_atom": 24, "cohesive_energy_eV_per_atom": 7.04, "band_gap_eV": 0.0, "states_at_fermi_level_per_eV_per_atom": 0.73, "unenhanced_sommerfeld_coefficient_mJ_per_K2_per_mol_of_atoms": 1.72, "density_g_per_cm3": 11.36, "volume_Å3_per_atom": 20.38, "magnetic_order": "none", "formation_energy_with_spin_orbit_eV_per_atom": -0.769, "band_gap_with_spin_orbit_eV": 0.0, "states_at_fermi_level_with_spin_orbit_per_eV_per_atom": 0.68, "dimensions_of_bonding": 3, "is_polar": true, "nearest_neighbours_Å": {"Hf–Ir": 2.64, "Zr–Ir": 2.65}, "neighbours": {"Hf": "5 Ir (1 at 2.64, 2 at 2.88 and 2 at 3.41 Å), 8 Zr at 3.17 to 3.62 Å and 2 Hf at 3.54 Å", "Zr1": "4 Ir (1 at 2.69, 2 at 2.75 and 1 at 2.78 Å), 2 Hf at 3.17 and 3.50 Å and 6 Zr (2 at 3.19, 2 at 3.27 and 2 at 3.32 Å)", "Zr2": "4 Ir (1 at 2.70 and 3 at 2.74 Å), 4 Hf (2 at 3.17 and 2 at 3.28 Å) and 4 Zr (1 at 3.17, 2 at 3.32 and 1 at 3.53 Å)", "Zr3": "5 Ir (1 at 2.65, 2 at 2.89 and 2 at 3.43 Å), 8 Zr at 3.17 to 3.55 Å and 2 Hf at 3.62 Å", "Ir1": "1 Hf at 2.64 Å and 8 Zr (6 at 2.69 to 2.89 and 2 at 3.43 Å)", "Ir2": "5 Zr at 2.65 to 2.75 Å and 4 Hf (2 at 2.88 and 2 at 3.41 Å)"}, "lowest_mixture_of_other_formulas": [{"formula": "Zr2Ir", "space_group": "Pnma", "share_of_atoms": 0.5, "formation_energy_eV_per_atom": -0.765, "structure_is_from": "Alexandria"}, {"formula": "HfZrIr", "space_group": "Pnma", "share_of_atoms": 0.5, "formation_energy_eV_per_atom": -0.811, "structure_is_from": "OQMD"}], "energy_above_that_mixture_meV_per_atom": 24}, "notes_on_the_results": {"notes": ["The relaxed crystal is itself among the listed phases, one from Alexandria.", "No lower state came from starting with parallel or opposed spins."]}, "run_times": {"relaxation_and_ground_state": ["The learned potential PET-MAD, first guess at the structure, which DFT may not use (12 atoms): 11 s on 4 vCPUs (AMD EPYC).", "r²SCAN single point, 8 runs (12 atoms): from 27 s (144 k-points, light settings) to 66 s (144 k-points, spin-polarised, light settings) on 4 vCPUs, summing to 6.4 min.", "r²SCAN single point, 4 runs (12 atoms): from 15 s (360 k-points) to 20 s (144 k-points, spin-polarised, light settings) on 16 vCPUs, summing to 69 s.", "r²SCAN relaxation (12 atoms, 144 k-points, 6 steps): 28 s on 16 vCPUs (Intel Xeon).", "r²SCAN single point with band energies (12 atoms, 200 k-points, bands at 176 k-points): 26 s on 16 vCPUs (AMD EPYC).", "r²SCAN single point with density of states (12 atoms, 108 k-points, 864-point k-mesh for the density of states): 18 s on 16 vCPUs (AMD EPYC).", "r²SCAN+SOC single point with density of states (12 atoms, 108 k-points, 864-point k-mesh for the density of states): 73 s on 16 vCPUs (AMD EPYC).", "Together these used 84 vCPU-minutes."]}}